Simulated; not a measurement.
{"defect": "N in place of Si", "passivant": "H", "place": "2.1 Å into the Si from interface 1, the upper (001) face of Si under HfO₂", "stack": "HfO₂ on Si(001)", "series": ["H beside an impurity on one Si site of Si (at Si85) in a stack of HfO₂ on Si(001), by the impurity", "H beside N on the Si site of Si in a stack of HfO₂ on Si(001), by its depth at interface 1, the upper (001) face of Si under HfO₂"], "model": "The clean cell has 237 atoms and is 10.9 × 10.9 Å in the plane. It repeats 17 Å of Si and 14 Å of amorphous HfO₂, with no vacuum. The cell is a periodic stack of 17 Å of Si(001), at its own r²SCAN lattice in the plane, and 14 Å of amorphous HfO₂, of about 10.0 g/cm³. The channel's two faces have 24 Si–O and 4 Si–H bonds, and 2 Si–Si between their own atoms. The film has just enough oxygen to close every shell. The learned potentials NEP89 and PET-MAD melted the film and cooled it over about 160 ps, with restraints that kept the faces' chosen bonds, the layers and a small dipole, and kept it from crystallising. It was chosen from several such quenches for a clean gap and a weak field in the channel, in r²SCAN. r²SCAN made and undid 24 defects in it, to let it settle, and relaxed its atoms and its period. A real interface has many local structures, and this is only one model.", "method": "Plane-wave PAW DFT in our DFT code, with waves that fade out about a cutoff of 510 eV and end at 561, the one k-point (¼, ¼, ¼) and 0.01 eV of Gaussian smearing. The meta-GGA r²SCAN and the screened hybrid HSE06 each relaxed all the atoms, at a fixed lattice. The learned potential PET-MAD, which knows no charge, relaxed 48 starts of the bare defect and 80 with the passivant, and proposed their forms. Rough neutral single points, and then the relaxed states' orbitals, suggested which charges could be stable with the Fermi level between about -0.2 and 1.4 eV on HSE06's scale below. No charge past ±4 was tried, nor past ±2 in a cell that differs from the clean one only by an O atom or an added H. r²SCAN relaxed the likeliest forms, and any that were built by rule, with the charge +1, 0 or −1 when bare and +2, +1, 0, −1 or −2 with the passivant. In each charge that the bare defect or the passivated one held, it also relaxed any new form among the lowest two that another learned potential found from those forms and 32 or more distortions. For the bare and the passivated defect that search had two rounds, whose starts and forms are counted together, repeats included. The second had more and other distortions, and handed up to twice as many forms to r²SCAN. Since the first binding energies suggested that the two cells had settled differently, each was then also started from the other's stable states, with the passivant taken out or put in as ions. HSE06 relaxed the lowest of them, and further starts. Each charge's lowest state was then solved again with a free spin and a search for lower electronic states. A charge counts only if it stays at the defect, and its periodic images are removed by this study's own solution of Komsa and Pasquarello's model for layered dielectrics. The single points are only of the charges that HSE06 holds. So small a cell can't show a shallow level. A layer's band edges are calculated apart, in the same functional on a k-mesh, and lined up by the potential at its inner atoms. They are the bulk material's, and lack a thin layer's confinement, though a monolayer's are those of the lone sheet. A crystal's have r²SCAN's shift from spin–orbit coupling, which nothing else has, and a glass's lie in the tails of its bands. No energy has vibrations or temperature.", "known_errors": "Against 10 measured activation energies of H₂'s reaction with dangling bonds and of the H's loss, with zero-point terms, HSE06 was 0.35 eV off on average (16% of their size). That missed our marks, but beat predicting no change between like cases. The others' mean misses were: HISS 0.36 eV (17%), r²SCAN 0.39 eV (18%). At the Si and Ge of a channel, its barriers counted from H₂ in the gas were on average 0.33 eV too low (21%), and its energies to free an H atom 0.48 eV too high (18%). Some of the measured barriers count from H₂ dissolved in the oxide, which could move that first error by 0.1 eV (6%) either way. Those are all in Si, SiGe, SiC or SiO₂, and no other material's, passivant's or step's energy was checked. r²SCAN's anharmonic X–H stretches were on average 2.6% from 12 measured ones, some of them on free surfaces. That failed our check, as it did no better between like cases than predicting no change. Against 10 measured levels of dangling bonds at Si and SiC under SiO₂, HSE06 was 0.58 eV off on average (28% of the gap). That failed our check, as it did no better between like cases than predicting no change. On Si its +1/0 levels were on average 0.31 eV too low (28%), and its 0/−1 levels 0.13 eV too high (12%). On SiC those of a C adatom over a second-layer C, which may not be the measured centre, were 2.01 eV too high (62%). Against 46 measured levels of main-group defects in bulk crystals, placed in the middle of such stacks' channels, HSE06 gave a value for 43, and was 0.13 eV off on average (7% of the gap). That missed our marks, but beat predicting no change between like cases. Against 24 measured levels of transition metals placed likewise, HSE06 was 0.18 eV off on average (13% of the gap). That passed our check. Against 9 measured levels in insulators, which are less surely assigned, HSE06 gave a value for 7, and was 0.54 eV off on average (8% of the insulator's calculated gap), mostly too low. That missed our marks, but beat predicting no change between like cases. Against 36 measured valence offsets at insulators, HSE06 was 0.73 eV off on average (36% of their size), mostly too low. That missed our marks, but beat predicting no change between like cases. HSE06's isotropic hyperfine couplings were a median of 22% from 9 measured ones. That missed our marks, but beat predicting no change between like cases. This stack's HSE06 barrier for holes from Si into amorphous HfO₂, as a mean over its interfaces, is 0.20 eV (8%) under the median of 6 laboratories' measurements, which span 0.6 eV. This stack's HSE06 barrier for electrons from the valence edge of Si into amorphous HfO₂, as a mean over its interfaces, is 0.07 eV (2%) under one laboratory's measurement. A 4×4 k-mesh moved r²SCAN's formation energies of seven defects by up to 0.03 eV (about 1%) in a stack on Si that is 12 Å wide, and a Si vacancy's by 0.18 eV (about 5%) in one of 11 Å. The search for forms had one round unless the method says two, and it can miss a lower one, above all in a glass. After one round, a harder search put some charge over 0.1 eV lower in r²SCAN in 18 of 70 random defects, by 0.55 eV on average (19% of those formation energies) and up to 1.3. After two, a third round did so in 8 of 50 others, by 0.47 eV on average (23% of those formation energies) and up to 1.0. A state with fewer than two unpaired electrons had our DFT code's light search for lower electronic states, and its standard one lowered none of 180 such states. In 139 defects, VASP's r²SCAN levels on the same structures differed by 0.02 eV on average (0.8% of the first layer's HSE06 gap). In 73 cases drawn at random, a wider search from another seed found a passivated form over 0.1 eV lower in r²SCAN for 21, by up to 3.44 eV (74% of its binding energy). In 69 cases, VASP's r²SCAN binding energy on the same structures differed by 0.03 eV on average (0.5%).", "notes": ["This site's other passivants may count from the higher form, so their energies needn't compare with these.", "The lone interstitial: In HSE06's charge +1 it brings the new bonds Si36–H238 and Si43–H238. In HSE06's charge −1 it brings the new bond Si55–H238.", "Bare: In HSE06 these atoms have left their sites in the clean stack, by up to 2.4 Å: in charge 0 and −1, N238 and Si90. The energies and levels of such a charge include that rearrangement.", "Bare: In charge +1 the atoms ended in different forms in HSE06 and r²SCAN, so part of their difference is one of structure.", "Bare: In charge +1 it lies 3.3 Å into the Si from interface 1, the upper (001) face of Si under HfO₂.", "With the passivant: In HSE06 these atoms have left their sites in the clean stack, by up to 2.3 Å: in charge 0, N238 and Si90. The energies and levels of such a charge include that rearrangement.", "With the passivant: In charge +2 it lies 0.7 Å into the Si from interface 1, the upper (001) face of Si under HfO₂.", "With the passivant: In charge +1 it lies 0.7 Å into the Si from interface 1, the upper (001) face of Si under HfO₂.", "With the passivant: At a level outside the gap of Si, one of the two charges would in time give its carrier to those bands. It stays at the defect here, since this thin cell's gap is wider or its own atoms hold it."], "conventions": "Edges, levels and orbitals count from each functional's own valence edge of Si, where that layer comes nearest to the bare defect, though a lone interstitial inside that layer counts from the edge at its own place. A built-in field makes that edge vary with depth, which moves any energy that changes the charge. A binding energy is what it takes to remove the passivant, and a reaction energy is negative where passivation gives energy off. An energy at an edge or at mid-gap has the Fermi level there in Si, and each defect in its lowest held charge. Atoms keep their numbers in the clean stack, added ones follow those, and z runs across the layers. Each near atom is at its periodic image nearest the defect, so a bond may cross the cell's edge. An IAO charge is an atom's charge in our DFT code's intrinsic atomic orbitals.", "band_edges_eV": {"HSE06": {"Si": {"valence": 0.0, "conduction": 1.13}, "amorphous HfO₂": {"valence": -2.2, "conduction": 3.36}}, "HISS": {"Si": {"valence": 0.0, "conduction": 1.41}, "amorphous HfO₂": {"valence": -2.52, "conduction": 3.84}}, "TASK": {"Si": {"valence": 0.0, "conduction": 1.0}, "amorphous HfO₂": {"valence": -1.93, "conduction": 3.39}}, "r²SCAN": {"Si": {"valence": 0.0, "conduction": 0.76}, "amorphous HfO₂": {"valence": -1.68, "conduction": 2.76}}, "G₀W₀ from HSE06, in the bulk crystal, on HSE06's scale, with no like correction to the defect's levels": {"known_error": "G₀W₀'s edges aren't shown to be better than the hybrids'. It has no vertex terms or vibrations, its gap of Si is 1.41 eV, or 26% over the 1.12 measured at room temperature, and a start from r²SCAN made seven crystals' gaps 6 to 15% narrower.", "Si": {"valence": -0.55, "conduction": 0.86}}}, "binding_energy_eV": {"against a free H atom": {"with both in charge +1": {"HSE06": 2.64, "HISS": 2.59, "r²SCAN": 2.57}, "with both in charge 0": {"HSE06": 3.12, "HISS": 3.22, "r²SCAN": 3.12}, "at the valence edge": {"HSE06": 3.35, "HISS": 3.61, "r²SCAN": 3.02}, "at mid-gap": {"HSE06": 3.12, "HISS": 3.22, "r²SCAN": 3.12}, "at the conduction edge": {"HSE06": 2.7, "HISS": 2.84, "r²SCAN": 2.87}}, "against interstitial H, as found at one place 7.9 Å into the Si": {"at the valence edge, where HSE06 gives that the charge +1": {"r²SCAN": 1.73}, "at mid-gap, where HSE06 gives that the charge +1": {"HSE06": 2.25, "r²SCAN": 2.21}, "at the conduction edge, where HSE06 gives that the charge −1": {"HSE06": 1.75, "r²SCAN": 1.97}}}, "reaction_energy_at_mid-gap_eV": {"exchanging atoms with H₂ molecules": {"HSE06": -0.86, "HISS": -0.96, "r²SCAN": -0.78}}, "effect on the gap of Si": {"bare, it has a deep level in the gap; with the passivant, it has a deep level in the gap": ["HSE06", "HISS"], "bare, it has a deep level in the gap; with the passivant, it is neutral across the gap": ["TASK", "r²SCAN"]}, "lowest_held_charges_as_the_Fermi_level_rises_through_that_gap": {"bare": {"HSE06": ["+1", "0", "−1"], "HISS": ["+1", "0", "−1"], "TASK": ["+1", "0", "−1"], "r²SCAN": ["+1", "0", "−1"]}, "passivated": {"HSE06": ["+2", "0"], "HISS": ["+2", "0"], "TASK": ["0"], "r²SCAN": ["0"]}}, "charge_transition_levels_eV": {"bare": {"+1/0": {"HSE06": 0.3, "HISS": 0.43, "TASK": 0.13, "r²SCAN": 0.1}, "0/−1": {"HSE06": 0.71, "HISS": 1.03, "TASK": 0.56, "r²SCAN": 0.51}}, "passivated": {"+2/+1, which are never the lowest together in HSE06": {"HSE06": 0.71, "HISS": 1.02, "TASK": 0.52, "r²SCAN": 0.37}, "+2/0": {"HSE06": 0.26, "HISS": 0.41, "TASK": -0.05, "r²SCAN": -0.04}, "+1/0, which are never the lowest together in HSE06": {"HSE06": -0.18, "HISS": -0.2, "TASK": -0.63, "r²SCAN": -0.45}}}, "agreement_of_the_functionals": {"spread_of_the_binding_energy_at_mid-gap": "0.10 eV, or 3% of HSE06's binding energy", "all_give_the_reaction_with_the_elements_one_sign": true}, "bare_at_mid-gap_in_HSE06": [{"charge": "0", "net_spin_moment_mu_B": 1, "atoms": [{"atom": "N238", "bonds_angstrom": {"Si101": 1.779, "Si82": 1.801, "Si90": 1.805}, "bond_angles_degrees": [114.7, 122.1, 122.9], "iao_charge": -1.03}, {"atom": "Si77", "bonds_angstrom": {"Si86": 2.28, "Si70": 2.31, "Si69": 2.326}, "bond_angles_degrees": [104.1, 104.4, 118.7], "iao_charge": -0.06, "iao_charge_in_the_clean_stack": 0.0}, {"atom": "Si82", "bonds_angstrom": {"N238": 1.801, "Si76": 2.361, "Si73": 2.412, "Si91": 2.445}, "bond_angles_degrees": [98.7, 104.4, 105.8, 106.6, 118.5, 121.4], "iao_charge": 0.45, "iao_charge_in_the_clean_stack": 0.01}, {"atom": "Si90", "bonds_angstrom": {"N238": 1.805, "Si74": 2.427, "Si98": 2.437, "Si93": 2.485}, "bond_angles_degrees": [94.9, 97.9, 98.6, 113.8, 121.7, 127.8], "iao_charge": 0.35, "iao_charge_in_the_clean_stack": -0.19}, {"atom": "Si101", "bonds_angstrom": {"O112": 1.616, "O107": 1.654, "N238": 1.779, "Si95": 2.33}, "bond_angles_degrees": [103.8, 105.5, 108.9, 109.2, 112.6, 116.3], "iao_charge": 1.35, "iao_charge_in_the_clean_stack": 1.04}, {"atom": "O112", "bonds_angstrom": {"Si101": 1.616, "Hf224": 2.054}, "bond_angles_degrees": [151.9], "iao_charge": -0.88, "iao_charge_in_the_clean_stack": -0.88}, {"atom": "Hf154", "bonds_angstrom": {"O191": 1.975, "O115": 1.993, "O173": 2.042, "O132": 2.127, "O192": 2.13, "O114": 2.265}, "iao_charge": 1.54, "iao_charge_in_the_clean_stack": 1.58}, {"atom": "O132", "bonds_angstrom": {"Hf224": 2.055, "Hf154": 2.127, "Hf166": 2.136}, "bond_angles_degrees": [99.1, 105.1, 150.9], "iao_charge": -0.78, "iao_charge_in_the_clean_stack": -0.78}], "new_bonds_angstrom": {"Si74–Si90": 2.43, "Si82–N238": 1.8, "Si90–Si93": 2.48, "Si90–N238": 1.81, "Si101–N238": 1.78}, "broken_bonds_angstrom": {"Si82–Si90": 3.17, "Si90–Si101": 3.02, "O112–Hf154": 3.41, "O132–Hf135": 2.93}, "largest_move_of_a_host_atom_angstrom": {"within 5 Å": 1.59, "beyond": 0.59}, "hirshfeld_spins": {"Si77": 0.45}, "hyperfine_couplings_MHz": [{"atom": "Si77", "isotope": "Si-29", "isotropic": -257.4, "principal_values": [-373.9, -199.8, -198.6]}, {"atom": "Si80", "isotope": "Si-29", "isotropic": -15.7, "principal_values": [-29.6, -8.9, -8.6]}, {"atom": "Si90", "isotope": "Si-29", "isotropic": -18.9, "principal_values": [-25.0, -17.3, -14.4]}, {"atom": "Si86", "isotope": "Si-29", "isotropic": 8.6, "principal_values": [4.2, 9.8, 11.9]}], "localised_orbitals": [{"eV": 1.13, "spin": "down", "filling": 0.0, "share_on_the_near_atoms": 0.54, "largest_shares": {"Si77": 0.35}}], "included_correction_for_periodic_images_eV": 0.0}], "passivated_in_HSE06": [{"charge": "+2", "net_spin_moment_mu_B": 0, "atoms": [{"atom": "N238", "bonds_angstrom": {"Si74": 1.967, "Si90": 2.002, "Si77": 2.006, "Si93": 2.013}, "bond_angles_degrees": [102.9, 106.6, 110.8, 112.0, 112.0, 112.6], "iao_charge": -0.79}, {"atom": "H239", "bonds_angstrom": {"O177": 0.961}, "iao_charge": 0.38}, {"atom": "O112", "bonds_angstrom": {"Si101": 1.631, "Hf224": 2.096}, "bond_angles_degrees": [154.8], "iao_charge": -0.87, "iao_charge_in_the_clean_stack": -0.88}, {"atom": "Hf154", "bonds_angstrom": {"O191": 1.973, "O115": 1.991, "O173": 2.087, "O192": 2.129, "O132": 2.213, "O114": 2.242}, "iao_charge": 1.57, "iao_charge_in_the_clean_stack": 1.58}, {"atom": "Hf166", "bonds_angstrom": {"O139": 2.051, "O219": 2.066, "O132": 2.069, "O226": 2.085, "O229": 2.121, "O178": 2.151}, "iao_charge": 1.54, "iao_charge_in_the_clean_stack": 1.59}, {"atom": "O177", "bonds_angstrom": {"H239": 0.961, "Hf138": 2.126, "Hf163": 2.165}, "bond_angles_degrees": [108.4, 125.4, 126.2], "iao_charge": -0.75, "iao_charge_in_the_clean_stack": -0.79}], "new_bonds_angstrom": {"Si74–N238": 1.97, "Si77–N238": 2.01, "Si90–N238": 2.0, "Si93–N238": 2.01, "O177–H239": 0.96}, "broken_bonds_angstrom": {"O112–Hf154": 2.98, "Hf166–O177": 3.09}, "largest_move_of_a_host_atom_angstrom": {"within 5 Å": 0.59, "beyond": 0.22}, "localised_orbitals": [{"eV": 0.86, "spin": "both", "filling": 0.0, "share_on_the_near_atoms": 0.41, "largest_shares": {"Si77": 0.1, "N238": 0.08, "Si74": 0.07, "Si93": 0.07}}], "included_correction_for_periodic_images_eV": 0.01}, {"charge": "+1", "net_spin_moment_mu_B": 1, "atoms": [{"atom": "N238", "bonds_angstrom": {"Si74": 1.962, "Si93": 1.994, "Si90": 2.022, "Si77": 2.04}, "bond_angles_degrees": [103.7, 106.9, 110.0, 110.0, 112.6, 113.7], "iao_charge": -0.85}, {"atom": "H239", "bonds_angstrom": {"O177": 0.962}, "iao_charge": 0.38}, {"atom": "Hf166", "bonds_angstrom": {"O139": 2.053, "O219": 2.063, "O132": 2.075, "O226": 2.095, "O229": 2.137, "O178": 2.141}, "iao_charge": 1.55, "iao_charge_in_the_clean_stack": 1.59}, {"atom": "O177", "bonds_angstrom": {"H239": 0.962, "Hf138": 2.129, "Hf163": 2.17}, "bond_angles_degrees": [109.1, 124.2, 126.4], "iao_charge": -0.75, "iao_charge_in_the_clean_stack": -0.79}], "new_bonds_angstrom": {"Si74–N238": 1.96, "Si77–N238": 2.04, "Si90–N238": 2.02, "Si93–N238": 1.99, "O177–H239": 0.96}, "broken_bonds_angstrom": {"Hf166–O177": 3.08}, "largest_move_of_a_host_atom_angstrom": {"within 5 Å": 0.51, "beyond": 0.17}, "hirshfeld_spins": {"Si77": 0.12, "Si90": 0.08, "Si93": 0.08, "Si74": 0.07}, "hyperfine_couplings_MHz": [{"atom": "N238", "isotope": "N-14", "isotropic": 180.2, "principal_values": [179.6, 180.3, 180.7]}, {"atom": "Si77", "isotope": "Si-29", "isotropic": -160.0, "principal_values": [-178.9, -151.3, -149.9]}, {"atom": "Si74", "isotope": "Si-29", "isotropic": -52.4, "principal_values": [-65.0, -46.8, -45.6]}, {"atom": "Si86", "isotope": "Si-29", "isotropic": -53.0, "principal_values": [-56.4, -53.5, -49.1]}], "localised_orbitals": [{"eV": 0.66, "spin": "up", "filling": 1.0, "share_on_the_near_atoms": 0.43, "largest_shares": {"Si77": 0.1, "N238": 0.08, "Si90": 0.07, "Si93": 0.07}}], "included_correction_for_periodic_images_eV": -0.1}, {"charge": "0", "net_spin_moment_mu_B": 0, "atoms": [{"atom": "N238", "bonds_angstrom": {"Si101": 1.777, "Si82": 1.801, "Si90": 1.805}, "bond_angles_degrees": [115.1, 121.5, 123.2], "iao_charge": -1.03}, {"atom": "H239", "bonds_angstrom": {"Si77": 1.491}, "iao_charge": -0.11}, {"atom": "Si82", "bonds_angstrom": {"N238": 1.801, "Si76": 2.367, "Si73": 2.407, "Si91": 2.448}, "bond_angles_degrees": [98.5, 104.4, 106.4, 106.6, 118.1, 121.3], "iao_charge": 0.45, "iao_charge_in_the_clean_stack": 0.01}, {"atom": "Si90", "bonds_angstrom": {"N238": 1.805, "Si98": 2.417, "Si74": 2.428, "Si93": 2.497}, "bond_angles_degrees": [96.1, 97.8, 98.9, 114.2, 121.2, 127.0], "iao_charge": 0.36, "iao_charge_in_the_clean_stack": -0.19}, {"atom": "Si101", "bonds_angstrom": {"O112": 1.616, "O107": 1.653, "N238": 1.777, "Si95": 2.335}, "bond_angles_degrees": [103.4, 106.1, 109.0, 109.2, 112.6, 116.0], "iao_charge": 1.36, "iao_charge_in_the_clean_stack": 1.04}, {"atom": "O112", "bonds_angstrom": {"Si101": 1.616, "Hf224": 2.057}, "bond_angles_degrees": [151.9], "iao_charge": -0.88, "iao_charge_in_the_clean_stack": -0.88}, {"atom": "Hf154", "bonds_angstrom": {"O191": 1.976, "O115": 1.993, "O173": 2.041, "O132": 2.125, "O192": 2.13, "O114": 2.259}, "iao_charge": 1.54, "iao_charge_in_the_clean_stack": 1.58}, {"atom": "O132", "bonds_angstrom": {"Hf224": 2.055, "Hf154": 2.125, "Hf166": 2.135}, "bond_angles_degrees": [99.1, 105.2, 151.0], "iao_charge": -0.78, "iao_charge_in_the_clean_stack": -0.78}], "new_bonds_angstrom": {"Si74–Si90": 2.43, "Si77–H239": 1.49, "Si82–N238": 1.8, "Si90–Si93": 2.5, "Si90–N238": 1.81, "Si101–N238": 1.78}, "broken_bonds_angstrom": {"Si82–Si90": 3.17, "Si90–Si101": 3.02, "O112–Hf154": 3.41, "O132–Hf135": 2.93}, "largest_move_of_a_host_atom_angstrom": {"within 5 Å": 1.6, "beyond": 0.59}, "included_correction_for_periodic_images_eV": 0.0, "near_atoms_angstrom": {"H239": [0.92, 0.62, -0.86], "N238": [-0.92, -0.62, 0.86], "Si90": [-0.68, 1.17, 0.72], "Si77": [1.67, -0.24, -1.82], "Si101": [0.12, -1.43, 2.05], "Si82": [-2.22, -1.51, -0.03], "Si74": [-1.19, 2.35, -1.34], "O107": [1.14, -0.31, 2.72], "Si93": [1.35, 2.46, 1.36], "Si95": [1.56, -2.8, 0.82], "Si69": [0.22, -1.67, -2.94], "Si86": [2.97, -1.57, -0.51], "Si102": [2.42, 0.7, 2.41], "Si76": [-1.11, -3.0, -1.5], "Si98": [-2.11, 1.76, 2.58], "O112": [-0.73, -2.15, 3.22], "Si73": [-3.76, -0.24, -1.36], "Si70": [3.08, 1.17, -2.97], "O109": [-2.63, 0.71, 3.72], "Si91": [-3.83, -2.91, 1.16], "O115": [1.82, -4.57, 3.08], "Hf224": [-1.28, -2.37, 5.19], "O114": [0.85, 4.25, 4.35], "O132": [0.66, -2.59, 5.82], "Hf166": [1.27, -0.64, 6.44], "Hf154": [1.09, -4.47, 4.94], "O173": [2.92, -3.6, 5.19], "O192": [-1.01, -4.5, 5.29], "O191": [1.63, -5.31, 6.64]}}], "hydrogen's_vibrations_in_r²SCAN": {"charge": "0", "stretches_with_only_that_bond's_atoms_moving_per_cm": [{"bond": "Si77–H239", "length_angstrom": 1.49, "with_H": {"harmonic": 2121, "anharmonic_fundamental": 2029}, "with_D": {"harmonic": 1526, "anharmonic_fundamental": 1478}}], "harmonic_modes_of_its_H_with_all_other_atoms_held_per_cm": [541, 622, 2088], "their_zero_point_energy_eV": {"H": 0.202, "D": 0.143}}, "higher_forms_with_the_passivant": {"charge +2": {"r²SCAN": [{"eV_higher": 0.79, "net_spin_moment_mu_B": 0, "new_bonds_angstrom": {"Si74–N238": 1.99, "Si77–N238": 2.02, "Si90–N238": 2.03, "Si93–N238": 2.01, "O139–H239": 0.97}, "broken_bonds_angstrom": {"O109–Hf138": 3.0}}, {"eV_higher": 0.88, "net_spin_moment_mu_B": 0, "new_bonds_angstrom": {"Si74–Si90": 2.42, "Si82–N238": 1.82, "Si90–Si93": 2.48, "Si90–N238": 1.82, "Si101–N238": 1.75, "O112–H239": 0.98}, "broken_bonds_angstrom": {"Si82–Si90": 3.2, "Si90–Si101": 2.99, "O109–Hf138": 3.06, "O112–Hf154": 3.61, "O132–Hf135": 3.23}}, {"eV_higher": 1.0, "net_spin_moment_mu_B": 0, "new_bonds_angstrom": {"Si74–Si90": 2.41, "Si82–N238": 1.81, "Si90–Si93": 2.48, "Si90–N238": 1.81, "Si101–N238": 1.78, "O109–H239": 1.0}, "broken_bonds_angstrom": {"Si82–Si90": 3.19, "Si90–Si101": 3.02, "O109–Hf138": 3.37, "O112–Hf154": 3.79, "O132–Hf135": 3.17}}, {"eV_higher": 1.37, "net_spin_moment_mu_B": 0, "new_bonds_angstrom": {"Si74–Si90": 2.43, "Si82–N238": 1.82, "Si90–Si93": 2.49, "Si90–N238": 1.81, "Si101–N238": 1.75, "O107–H239": 1.0}, "broken_bonds_angstrom": {"Si82–Si90": 3.18, "Si90–Si101": 3.06, "O109–Hf138": 3.13, "O112–Hf154": 3.46, "O132–Hf135": 2.95}}, {"eV_higher": 1.74, "net_spin_moment_mu_B": 0, "new_bonds_angstrom": {"Si74–N238": 2.0, "Si77–N238": 2.03, "Si88–H239": 1.71, "Si90–N238": 2.04, "Si93–N238": 1.9, "Si93–H239": 1.63}, "broken_bonds_angstrom": {"Si88–Si93": 3.34, "O109–Hf138": 3.15}}, {"eV_higher": 1.91, "net_spin_moment_mu_B": 0, "new_bonds_angstrom": {"Si71–H239": 1.65, "Si74–N238": 1.88, "Si74–H239": 1.59, "Si77–N238": 2.05, "Si90–N238": 2.01, "Si93–N238": 2.07}, "broken_bonds_angstrom": {"Si71–Si74": 3.17, "O109–Hf138": 3.07}}]}, "charge +1": {"r²SCAN": [{"eV_higher": 0.4, "net_spin_moment_mu_B": 1, "new_bonds_angstrom": {"Si74–N238": 1.95, "Si90–N238": 1.98, "Si93–N238": 1.98, "N238–H239": 1.06}, "broken_bonds_angstrom": {"O112–Hf154": 2.99}}, {"eV_higher": 0.53, "net_spin_moment_mu_B": 1, "new_bonds_angstrom": {"Si74–Si90": 2.42, "Si82–N238": 1.82, "Si90–Si93": 2.48, "Si90–N238": 1.82, "Si101–N238": 1.75, "O112–H239": 0.98}, "broken_bonds_angstrom": {"Si82–Si90": 3.2, "Si90–Si101": 2.98, "O109–Hf138": 2.98, "O112–Hf154": 3.58, "O132–Hf135": 3.19}}, {"eV_higher": 0.67, "net_spin_moment_mu_B": 1, "new_bonds_angstrom": {"Si74–Si90": 2.4, "Si82–N238": 1.82, "Si90–Si93": 2.47, "Si90–N238": 1.81, "Si101–N238": 1.78, "O109–H239": 1.0}, "broken_bonds_angstrom": {"Si82–Si90": 3.2, "Si90–Si101": 3.02, "O109–Hf138": 3.33, "O112–Hf154": 3.75, "O132–Hf135": 3.13}}, {"eV_higher": 0.94, "net_spin_moment_mu_B": 1, "new_bonds_angstrom": {"Si74–N238": 1.97, "Si77–N238": 2.0, "Si93–N238": 2.0, "N238–H239": 1.03}}, {"eV_higher": 1.23, "net_spin_moment_mu_B": 1, "new_bonds_angstrom": {"Si71–H239": 1.64, "Si74–N238": 1.76, "Si74–H239": 1.63, "Si90–N238": 1.87, "Si93–N238": 1.86}, "broken_bonds_angstrom": {"Si71–Si74": 3.19}}, {"eV_higher": 2.23, "net_spin_moment_mu_B": 1, "new_bonds_angstrom": {"Si74–N238": 1.98, "Si77–N238": 2.03, "Si88–H239": 1.65, "Si90–N238": 1.99, "Si93–N238": 2.02}, "broken_bonds_angstrom": {"O109–Hf138": 3.02, "O112–Hf154": 2.84}}]}, "charge 0": {"r²SCAN": [{"eV_higher": 0.21, "net_spin_moment_mu_B": 0, "new_bonds_angstrom": {"Si66–Si84": 2.35, "Si71–Si84": 2.41, "Si74–Si75": 2.46, "Si74–Si89": 2.34, "Si74–Si92": 2.41, "Si77–N238": 1.81, "Si84–N238": 1.82, "Si90–N238": 1.84, "Si93–H239": 1.48}, "broken_bonds_angstrom": {"Si66–Si74": 3.83, "Si71–Si74": 3.65, "Si75–Si84": 4.08, "Si84–Si89": 3.89, "Si84–Si92": 4.16, "O109–Hf138": 2.93, "O112–Hf154": 3.16}}, {"eV_higher": 0.36, "net_spin_moment_mu_B": 0, "new_bonds_angstrom": {"Si74–N238": 1.82, "Si77–H239": 1.48, "Si90–N238": 1.85, "Si93–N238": 1.83}, "broken_bonds_angstrom": {"O112–Hf154": 3.04}}, {"eV_higher": 0.66, "net_spin_moment_mu_B": 0, "new_bonds_angstrom": {"Si74–H239": 1.47, "Si77–N238": 1.83, "Si90–N238": 1.84, "Si93–N238": 1.87}, "broken_bonds_angstrom": {"O109–Hf138": 3.05}}, {"eV_higher": 0.79, "net_spin_moment_mu_B": 0, "new_bonds_angstrom": {"Si74–N238": 1.92, "Si77–N238": 1.96, "Si93–N238": 1.99, "N238–H239": 1.08}}, {"eV_higher": 0.88, "net_spin_moment_mu_B": 0, "new_bonds_angstrom": {"Si74–N238": 1.92, "Si90–N238": 1.96, "Si93–N238": 1.94, "N238–H239": 1.14}, "broken_bonds_angstrom": {"O112–Hf154": 2.88}}, {"eV_higher": 1.3, "net_spin_moment_mu_B": 0, "new_bonds_angstrom": {"Si74–N238": 1.94, "Si77–N238": 1.97, "Si93–N238": 1.97, "N238–H239": 1.03}}, {"eV_higher": 1.35, "net_spin_moment_mu_B": 0, "new_bonds_angstrom": {"Si74–Si90": 2.39, "Si82–N238": 1.81, "Si90–Si93": 2.46, "Si90–N238": 1.84, "Si101–N238": 1.74, "O112–H239": 0.98}, "broken_bonds_angstrom": {"Si82–Si90": 3.23, "Si90–Si101": 2.96, "O112–Hf154": 3.53, "O132–Hf135": 3.12}}, {"eV_higher": 1.41, "net_spin_moment_mu_B": 0, "new_bonds_angstrom": {"Si74–Si90": 2.38, "Si82–N238": 1.8, "Si90–Si93": 2.46, "Si90–N238": 1.87, "Si101–N238": 1.77, "O109–H239": 1.0}, "broken_bonds_angstrom": {"Si82–Si90": 3.24, "Si90–Si101": 3.02, "O109–Hf138": 3.28, "O112–Hf154": 3.69, "O132–Hf135": 3.07}}, {"eV_higher": 1.77, "net_spin_moment_mu_B": 0, "new_bonds_angstrom": {"Si74–Si90": 2.4, "Si82–N238": 1.81, "Si90–Si93": 2.47, "Si90–N238": 1.86, "Si101–N238": 1.74, "O107–H239": 0.98}, "broken_bonds_angstrom": {"Si82–Si90": 3.23, "Si90–Si101": 3.05, "O109–Hf138": 2.96, "O112–Hf154": 3.36}}]}}, "run_times": ["r²SCAN relaxation in our DFT code, 101 runs (237 to 238 atoms): 115 to 3,105 s each on 16 vCPUs (AMD EPYC, AMD EPYC 9755, Intel Xeon, Intel Xeon 6975P-C).", "search of the defect's forms with the learned potential PET-MAD, 6 runs (237 to 238 atoms): 250 to 560 s each on 16 vCPUs (AMD EPYC, Intel Xeon).", "r²SCAN single point with a search for lower states in our DFT code, 13 runs (237 to 238 atoms): 243 to 1,177 s each on 16 vCPUs (AMD EPYC, AMD EPYC 9755, Intel Xeon).", "r²SCAN rough single points on the proposed forms in our DFT code, 18 runs (237 to 238 atoms): 112 to 562 s each on 16 vCPUs (AMD EPYC, Intel Xeon).", "relaxations with a learned potential, and not DFT, 23 runs (237 to 238 atoms): 5 to 15 s each on one shared H100.", "HSE06 relaxation in our DFT code, 5 runs (237 atoms): 712 to 1,769 s each on 16 vCPUs (AMD EPYC, Intel Xeon).", "HSE06 single point with a search for lower states in our DFT code, 4 runs (237 atoms): 1,194 to 2,664 s each on 32 vCPUs (AMD EPYC, Intel Xeon).", "HSE06 relaxation in our DFT code, 2 runs (237 atoms): 953 to 3,026 s each on 32 vCPUs (AMD EPYC, Intel Xeon).", "r²SCAN relaxation in our DFT code, 17 runs (237 to 238 atoms): 13 to 33 s each on one H100.", "r²SCAN single point with a search for lower states in our DFT code, 5 runs (237 to 238 atoms): 17 to 29 s each on one H100.", "HSE06 relaxation in our DFT code, 9 runs (237 to 238 atoms): 22 to 49 s each on one H100.", "HSE06 single point with a search for lower states in our DFT code, 5 runs (237 to 238 atoms): 56 to 73 s each on one H100.", "HISS single point with a search for lower states in our DFT code, 2 runs (237 atoms): 1,365 to 2,433 s each on 32 vCPUs (AMD EPYC, Intel Xeon).", "HISS single point with a search for lower states in our DFT code, 5 runs (237 to 238 atoms): 78 to 97 s each on one H100.", "TASK single point with a search for lower states in our DFT code, 2 runs (237 atoms): 240 to 357 s each on 16 vCPUs (AMD EPYC).", "TASK single point with a search for lower states in our DFT code, 5 runs (237 to 238 atoms): 16 to 20 s each on one H100.", "r²SCAN displacements of hydrogen in our DFT code (238 atoms): 803 s on 16 vCPUs (AMD EPYC 9755).", "HSE06 relaxation in our DFT code, 6 runs (238 atoms): 20 to 39 s each on one H200.", "HSE06 single point with a search for lower states in our DFT code, 3 runs (238 atoms): 57 to 67 s each on one H200."]}